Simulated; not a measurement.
{"formula": "ZrNi", "space_group": "Cmcm", "property": "the elastic constants, and the bulk, shear and Young's moduli, in HSE06", "method": {"name": "small strains in HSE06, starting from the crystal as relaxed in HSE06", "program": "dft", "run_in": "HSE06", "as_run": ["The DFT code strained the relaxed crystal in HSE06. Its stresses are corrected for a coarse k-mesh by runs of r²SCAN. r²SCAN has next to no gap there, so that correction is rough."], "in_general": "The crystal is relaxed in HSE06, with D3 dispersion if its ground state is in HSE06+D3 or has layers, chains or molecules, and strained slightly along each independent direction, in its magnetic order. Each cell's atoms are relaxed on a coarse k-mesh, and r²SCAN's change of stress on a fine one corrects for that, except in magnetic, correlated or nearly gapless insulators. The moduli are Hill's means at 0 K. The DFT code relaxes the crystal and each strained cell's atoms, and gives the stresses. Our own scripts combine them and fit the constants."}, "caution": "Some of these results are doubtful; see the notes after them.", "structure": {"cell": {"a": 3.226, "b": 10.051, "c": 4.056}, "sites": [["Zr", "4c", 0, 0.1374, 0.25], ["Ni", "4c", 0, 0.4168, 0.25]], "relaxed_in": "HSE06", "starting_structure": "a measured one from the Crystallography Open Database"}, "values": {"bulk_modulus_in_HSE06_in_GPa": 148, "shear_modulus_in_HSE06_in_GPa": 37, "Young's_modulus_in_HSE06_in_GPa": 103}, "notes_on_the_results": {"notes": ["The DFT code strained the relaxed crystal in HSE06. Its stresses are corrected for a coarse k-mesh by runs of r²SCAN. r²SCAN has next to no gap there, so that correction is rough.", "Elastic constants in GPa (atoms relaxed under strains of about 2%, x along a and y in the plane of a and b): C₁₁ = 208, C₁₂ = 97.1, C₁₃ = 129, C₂₂ = 211, C₂₃ = 126, C₃₃ = 215, C₄₄ = 99.5, C₅₅ = 68.9, C₆₆ = 5.7.", "A polycrystal, by Hill's mean: bulk modulus 148 GPa, shear modulus 37.1 GPa, Young's modulus 103 GPa, Poisson's ratio 0.38. The crystal is so anisotropic that the mean is only a rough guide, since Reuss's and Voigt's bounds put the shear modulus between 20.4 and 53.7 GPa.", "With 576 k-points on the coarse mesh in place of 384, the bulk and shear moduli are 148 and 38.4 GPa, and single strains' stiffnesses move by up to 18%.", "Held at the hybrid's lattice and not its own, and with its atoms relaxed, r²SCAN gives a bulk modulus of 150 GPa and a shear modulus of 39.8 GPa."], "on_the_method": {"caveats": ["With 576 k-points on the coarse mesh in place of 384, the bulk and shear moduli are 148 and 38.4 GPa, and single strains' stiffnesses move by up to 18%."]}}, "run_times": {"this_calculation": ["r²SCAN relaxation in a fixed cell for the elastic constants, 7 runs (4 atoms, 9,522 k-points): from 83 s to 2.4 min (both of those: 4 steps) on 16 vCPUs (AMD EPYC), summing to 13 min.", "HSE06 relaxation in a fixed cell for the elastic constants, 6 runs (4 atoms, 384 k-points): from 2.5 min to 5.4 min (both of those: 5 steps) on 16 vCPUs, summing to 22 min.", "r²SCAN single point for the elastic constants, 12 runs (4 atoms): from 5 s (384 k-points) to 9 s (576 k-points) on 4 vCPUs (AMD EPYC), summing to 80 s.", "r²SCAN single point for the elastic constants, 6 runs (4 atoms, 9,522 k-points): 20 to 58 s each on 16 vCPUs, summing to 3.4 min.", "HSE06 single point for the elastic constants, 6 runs (4 atoms, 576 k-points): 90 s to 5.1 min each on 16 vCPUs, summing to 16 min.", "Together these used 15 vCPU-hours."]}}